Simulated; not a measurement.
{"formula": "Ti6Co5Ir", "space_group": "Immm", "property": "plasma frequency and Fermi velocity", "method": {"name": "r²SCAN", "program": "The DFT code and BoltzTraP2 26.3.1", "known_error": "In our tests on 28 metals, its plasma frequencies missed the measured ones by 13% in the median and were mostly too high, most of all in the magnets Fe and FeSn, at 1.7 and 2.6 times the measured."}, "notes": ["BoltzTraP2 interpolated the bands from 1455 irreducible k-points. The sums over the Fermi surface are at 300 K, without spin–orbit coupling. The plasma frequency is Drude's, unscreened. All electrons are taken to have one mean free path λ, which isn't calculated. Correlations that make electrons heavier are left out.", "These are the figures of the magnetic order that is given, and can change much with that order.", "The remaining notes are on the crystal's structure and ground state.", "r²SCAN can give a metal moments that are too large, or that the real one lacks, and can choose the wrong order."], "structure": {"cell": {"a": 4.259, "b": 6.017, "c": 12.788}, "sites": [["Ti", "4g", 0, 0.2435, 0], ["Ti", "8l", 0, 0.2531, 0.3306], ["Co", "2b", 0, 0.5, 0.5], ["Co", "4i", 0, 0, 0.1659], ["Co", "4j", 0.5, 0, 0.3347], ["Ir", "2c", 0.5, 0.5, 0]], "relaxed_in": "r²SCAN", "starting_structure": "a calculated one from the Alexandria database"}, "values": {"plasma_frequency_eV": 3.49, "rms_fermi_velocity_1e5_m_per_s": 3.27, "resistivity_times_mean_free_path_1e-16_ohm_m2": 14.2, "lowest_plasma_frequency_eV": 3.32, "highest_plasma_frequency_eV": 3.68, "resistivity_times_mean_free_path_along_best_axis_1e-16_ohm_m2": 12.5, "resistivity_times_mean_free_path_along_worst_axis_1e-16_ohm_m2": 15.9, "spin_polarisation_of_current_percent": 30}, "ground_state": {"method": "r²SCAN", "program": "dft", "energy_above_hull_meV_per_atom": 0, "magnetic_order": "ferromagnetic"}, "notes_on_the_results": {"notes": ["The plasma frequency is 3.68 eV along b, 3.46 along a and 3.32 along c, with a root mean square of 3.49.", "The resistivity times λ is 12.5 × 10⁻¹⁶ Ω m² along b, 14.6 along a and 15.9 along c, with a harmonic mean of 14.2.", "The mean plasma frequency is 2.81 eV for the majority spin and 2.07 eV for the minority spin, which add in squares. In these sums the two spins have 0.50 and 0.10 states per eV and atom, with root-mean-square velocities of 2.88 and 4.77 × 10⁵ m/s. With one relaxation time, the current's spin polarisation is 30%, in favour of the majority spin."]}, "run_times": {"this_property": ["r²SCAN single point with band energies, 11 runs (12 atoms, 540 k-points, spin-polarised): from 22 s (bands at 93 k-points) to 48 s (bands at 280 k-points) on 16 vCPUs, summing to 6.8 min.", "BoltzTraP2, band interpolation and Boltzmann transport, 4 runs (12 atoms): from 6 s (15 bands, 93 irreducible k-points) to 21 s (16 bands, 1,455 irreducible k-points) on 4 vCPUs (AMD EPYC), summing to 42 s.", "Together these used 1.9 vCPU-hours."]}}